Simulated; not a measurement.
{"formula": "La(BH4)3", "space_group": "Fm-3c", "property": "band gap", "method": {"name": "HSE06, without phonons or spin–orbit coupling, but for the values that name the coupling", "program": "dft"}, "values": {"band_gap_eV": 6.08, "gap_type": "direct", "valence_top_at": "Γ", "conduction_bottom_at": "Γ", "least_direct_gap_eV": 6.08, "band_gap_with_spin_orbit_eV": 6.02}, "structure": {"cell": {"a": 11.666}, "sites": [["La", "8b", 0, 0, 0], ["B", "24c", 0.25, 0, 0], ["H", "96i", 0, 0.0873, 0.1917]], "relaxed_in": "r²SCAN", "starting_structure": "a guess, made by putting other elements into another crystal's structure, and relaxing or resizing it with learned potentials"}, "ground_state": {"method": "r²SCAN", "program": "dft", "energy_above_hull_meV_per_atom": 0, "band_gap_eV": 5.31, "magnetic_order": "none"}, "notes_on_the_results": {"notes": ["The gap with spin–orbit coupling is HSE06's, less the 0.06 eV that the coupling takes from the gap in r²SCAN on this structure."], "on_the_method": {"known_error": "In our tests on 19 crystals other than halides to which it gave over 6 eV, HSE06 missed the measured gap, mostly an edge of absorption, by 0.65 eV on average, and was usually too narrow."}}, "run_times": {"this_property": ["HSE06 single point with band energies (32 atoms, 16 k-points, bands at 3 k-points): 14 s on 16 vCPUs (AMD EPYC).", "r²SCAN+SOC single point with band energies (32 atoms, 3×3×3 k-mesh, with a search for the band edges over many further k-points): 8 s on 16 vCPUs (AMD EPYC).", "Together these used 5.9 vCPU-minutes.", "Of these, the runs added for a study of the band edges with spin–orbit coupling (methods run: r²SCAN+SOC) used 2.1 vCPU-minutes.", "A calculation may also rest on runs that weren't added for it."]}}